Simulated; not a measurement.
{"formula": "LaCu6Ga4", "space_group": "P-6m2", "property": "relaxed structure and formation energy", "method": {"name": "r²SCAN", "program": "dft", "known_error": "On alloys and other crystals with few anions or none in our tests, it missed measured formation enthalpies by 0.05 eV per atom and volumes by 1.5% on average. Its competing phases and elements may have used any of our builds. Put on one zero, their energies agreed within 0.13 meV per atom in nine of ten, but about one magnetic run in fifty ended in another state."}, "notes": ["A learned potential took the relaxation's first steps, and DFT finished it. No distortion of lower symmetry was looked for, except any that an order of spins or orbitals brings, so the crystal may be unstable against one.", "The hull is built from a list of measured and predicted phases of these elements, in the same method. Most of those were relaxed by a learned potential and then loosely by DFT, which in a few left the potential's cell as it was.", "In our tests the cohesive energies of 22 transition metals missed by 0.4 eV per atom on average, and a compound carries its elements' errors in proportion.", "The states at the Fermi level are averaged over about 0.1 eV.", "A label such as Cu1 counts that element's sites, in the structure's order.", "The formation energy is relative to double hcp La, fcc Cu and α-Ga.", "Our list of phases has no other structure of this formula, so none was compared."], "structure": {"cell": {"a": 6.893, "c": 4.079}, "sites": [["La", "1a", 0, 0, 0], ["Cu", "3j", 0.5405, 0.4595, 0], ["Cu", "3k", 0.2112, 0.7888, 0.5], ["Ga", "1c", "1/3", "2/3", 0], ["Ga", "3k", 0.8005, 0.1995, 0.5]], "relaxed_in": "r²SCAN", "before_relaxation": {"source": "a calculated one from the Alexandria database", "space_group": "P-6m2", "cell": {"a": 6.961, "c": 4.125}, "sites": [["La", "1a", 0, 0, 0], ["Cu", "3j", 0.5406, 0.4594, 0], ["Cu", "3k", 0.2108, 0.7892, 0.5], ["Ga", "1c", "1/3", "2/3", 0], ["Ga", "3k", 0.8015, 0.1985, 0.5]]}}, "values": {"formation_energy_eV_per_atom": -0.255, "energy_above_hull_meV_per_atom": 73, "cohesive_energy_eV_per_atom": 3.77, "band_gap_eV": 0.0, "states_at_fermi_level_per_eV_per_atom": 0.35, "unenhanced_sommerfeld_coefficient_mJ_per_K2_per_mol_of_atoms": 0.82, "density_g_per_cm3": 7.91, "volume_Å3_per_atom": 15.26, "magnetic_order": "none", "dimensions_of_bonding": 3, "is_polar": false, "nearest_neighbours_Å": {"Cu–Ga": 2.45, "La–Ga": 3.14}, "neighbours": {"La": "6 Ga at 3.14 Å and 12 Cu (6 at 3.24 and 6 at 3.48 Å)", "Cu1": "5 Ga (1 at 2.47 and 4 at 2.56 Å), 6 Cu (2 at 2.61 and 4 at 2.97 Å) and 2 La at 3.48 Å", "Cu2": "4 Ga (2 at 2.45 and 2 at 2.51 Å), 6 Cu (2 at 2.53 and 4 at 2.97 Å) and 2 La at 3.24 Å", "Ga1": "9 Cu (3 at 2.47 and 6 at 2.51 Å)", "Ga2": "6 Cu (2 at 2.45 and 4 at 2.56 Å), 2 Ga at 2.77 Å and 2 La at 3.14 Å"}, "lowest_mixture_of_other_formulas": [{"formula": "LaCu9Ga4", "space_group": "I4/mcm", "share_of_atoms": 0.609, "formation_energy_eV_per_atom": -0.272, "structure_is_by_analogy": true}, {"formula": "LaCuGa3", "space_group": "I4mm", "share_of_atoms": 0.237, "formation_energy_eV_per_atom": -0.608}, {"formula": "Cu9Ga4", "space_group": "P-43m", "share_of_atoms": 0.154, "formation_energy_eV_per_atom": -0.118, "structure_is_from": "the Materials Project"}], "energy_above_that_mixture_meV_per_atom": 73}, "notes_on_the_results": {"notes": ["No lower state came from starting with parallel spins."]}, "run_times": {"relaxation_and_ground_state": ["The learned potential PET-MAD, first guess at the structure, which DFT may not use (11 atoms): 11 s on 4 vCPUs (Intel Xeon).", "r²SCAN single point, 5 runs (11 atoms): from 6 s (225 k-points, light settings) to 21 s (96 k-points, spin-polarised) on 4 vCPUs, summing to 62 s.", "r²SCAN relaxation, 2 runs (11 atoms): 7 s (324 k-points, 5 steps) and 20 s (588 k-points, 4 steps) on 16 vCPUs.", "r²SCAN single point with band energies (11 atoms, 360 k-points, bands at 134 k-points): 20 s on 16 vCPUs (Intel Xeon).", "Together these used 17 vCPU-minutes."]}}